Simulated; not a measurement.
{"formula": "V4W3Fe", "space_group": "P4/mmm", "property": "magnetic ground state among collinear orders", "method": {"name": "r²SCAN", "program": "dft", "known_error": "On metals of V to Ni other than oxides and halides in our tests, it told rightly whether a magnet has a net moment or is an antiferromagnet in 82 of 96, made strong magnets' net moments 14% too large on average, and gave moments to 13 of 22 that have no magnetic order. Its competing phases and elements may have used any of our builds. Put on one zero, their energies agreed within 0.13 meV per atom in nine of ten, but about one magnetic run in fifty ended in another state."}, "notes": ["The moments are spins alone, and a site's is that within a sphere whose radius is about 0.4 of its atom's shortest bond.", "A label such as V2 counts that element's sites, in the structure's order.", "The values with spin–orbit coupling rest on a further run, with no atom moved and the spins started along c. All the others leave it out.", "r²SCAN puts the magnetic metals Cr, Fe and Co too low in energy beside many of their compounds, so one that has been made can seem unstable, most of all where that element is among its competing phases.", "Plain r²SCAN's moments in the antiferromagnetic metals that we tested were about right where the measured ones are large, but 1 to 2 μB too high where those are about 2 μB or less. Plain r²SCAN also gives moments, small or large, to many metals that have no magnetic order."], "caution": "Some of these results are doubtful; see the notes after them.", "values": {"magnetic_order": "antiferromagnetic", "kind_of_order_is_decided_in_this_method": false, "net_moment_μB_per_formula_unit": 0.0, "site_moments_μB": {"V2": [0.93, -0.93], "W2": [0.14, -0.14], "Fe": [2.4, -2.4]}, "with_spin_orbit": {"sizes_of_spin_moments_μB": {"V": {"from": 0.0, "to": 0.94}, "Fe": 2.38}}, "without_it_on_the_same_k_points": {"sizes_of_spin_moments_μB": {"V": {"from": 0.02, "to": 0.95}, "Fe": 2.39}}, "list_of_orders": [{"order": "spins opposed in all of the Fe–V2 pairs at 2.59 Å, none of the Fe–Fe pairs at 3.04 Å and none of the V2–V2 pairs at 9.23 Å", "energy_meV_per_magnetic_atom": 0}, {"order": "the ground state's order (spins opposed in all of the Fe–V2 pairs at 2.59 Å, none of the Fe–Fe pairs at 3.04 Å and all of the V2–V2 pairs at 9.23 Å)", "energy_meV_per_magnetic_atom": 1.7}, {"order": "spins opposed in half of the Fe–Fe pairs at 3.04 Å (no moment on V and 1.8 μB on Fe)", "energy_meV_per_magnetic_atom": 92}]}, "structure": {"cell": {"a": 3.045, "c": 12.094}, "sites": [["V", "2g", 0, 0, 0.128], ["V", "2g", 0, 0, 0.3811], ["W", "1c", 0.5, 0.5, 0], ["W", "2h", 0.5, 0.5, 0.2552], ["Fe", "1d", 0.5, 0.5, 0.5]], "relaxed_in": "r²SCAN", "starting_structure": "a calculated one from the Alexandria database"}, "ground_state": {"method": "r²SCAN", "program": "dft", "energy_above_hull_meV_per_atom": 24}, "notes_on_the_results": {"notes": ["By their coarse meshes of k-points, the list's energies can be several meV off.", "The magnetic order is undecided, since the lowest states are too close to rank with confidence. One of them has a net moment of 0.4 μB per formula unit, and the values are for another. Spins are opposed in all of the Fe–V2 pairs at 2.59 Å and in none of the V2–V2 pairs at 2.88 Å. The spins form alternating (001) layers, 1.4 to 9.2 Å apart.", "This is the lowest state found from 19 collinear starts. The list's distances and energies, per magnetic atom, are from rougher runs with fewer k-points, on the structure relaxed from parallel spins. With the two compared states relaxed and with the full k-points, this state lies 1.9 meV per magnetic atom below the state that parallel spins led to. The order that is lowest in the list ends 1.9 meV per magnetic atom above this one. Some spins of a parallel start turned over by themselves, so there is no relaxed parallel state to compare with. The list leaves out further states, from +117 up. The atoms that count as magnetic here are half of the V and all of the Fe."]}}